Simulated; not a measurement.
{"formula": "DyWO4Br", "space_group": "P-1", "property": "elastic stiffness", "method": {"name": "r²SCAN, from the stresses under strains of about 1% with the atoms relaxed, at 0 K", "program": "our DFT code", "known_error": "In our tests of r²SCAN on semiconductors and insulators without moments, the bulk modulus was typically 6% from the measured one (167 crystals), and the shear modulus 4%, mostly too high (57)."}, "notes": ["The constants are the independent ones, in Voigt's notation, with x along a and y in the plane of a and b.", "The first three moduli are a polycrystal's, as Hill's means of Reuss's and Voigt's bounds, and they give the sound speeds and the Debye temperature. The hydrostatic bulk modulus is a single crystal's, in the limit of zero pressure. The minimum conductivity is Cahill's estimate of what vibrations alone would carry in the same solid fully disordered, at high temperature, and isn't the crystal's.", "An elastically stable crystal can still have unstable vibrations.", "With 4f held in the core, any softening from those electrons' order or their response to a strain is left out. In our tests on 19 such crystals of trivalent lanthanides, eight of them elements, the bulk modulus was typically 4% from the measured one.", "The values leave out spin–orbit coupling.", "The remaining notes are on the crystal's structure and ground state.", "Dy is calculated as trivalent, with its 4f electrons held in the core, so their moment and levels are left out. Its PAW file is pslibrary's, regenerated with an added f projector that was set by agreement with VASP.", "The gap in r²SCAN is usually too narrow, but the 4f levels that are left out, above all Pr's and Tb's, can really lie inside a wide gap, and make the real one narrower still.", "The ground state's values with spin–orbit coupling are our DFT code's without it, plus the changes that VASP finds in r²SCAN, since our DFT code can't add it with our PAW files that hold 4f electrons in the core."], "caution": "Some of these results are doubtful; see the notes after them.", "values": {"bulk_modulus_GPa": 53.9, "shear_modulus_GPa": 25.0, "young_modulus_GPa": 65.1, "poisson_ratio": 0.3, "elastically_stable": true, "elastic_constants_GPa": {"C11": 91.1, "C12": 17.3, "C13": 38.0, "C22": 129, "C23": 22.9, "C33": 118, "C44": 14.0, "C55": 27.0, "C66": 16.5, "C14": -3.9, "C15": 6.1, "C16": 6.3, "C24": 2.6, "C25": -0.8, "C26": 3.4, "C34": 4.1, "C35": 4.0, "C36": 0.6, "C45": 1.9, "C46": 2.7, "C56": 3.3}, "density_g_per_cm3": 6.52, "hydrostatic_bulk_modulus_GPa": 52.8, "bulk_modulus_bounds_GPa": [52.8, 54.9], "shear_modulus_bounds_GPa": [21.3, 28.8], "universal_anisotropy_index": 1.8, "bulk_over_shear_modulus": 2.15, "young_moduli_along_x_y_z_GPa": [72.3, 122, 97.0], "linear_compressibilities_along_x_y_z_per_TPa": [8.37, 5.87, 4.71], "longitudinal_sound_speed_km_per_s": 3.66, "transverse_sound_speed_km_per_s": 1.96, "mean_sound_speed_km_per_s": 2.19, "debye_temperature_K": 249, "minimum_lattice_thermal_conductivity_W_per_m_K": 0.62}, "structure": {"cell": {"a": 6.946, "b": 7.236, "c": 10.87, "alpha": 102.79, "beta": 108.23, "gamma": 94.82}, "sites": [["Dy", "2i", 0.1227, 0.3372, 0.2346], ["Dy", "2i", 0.1653, 0.1045, 0.732], ["W", "2i", 0.2251, 0.8165, 0.1328], ["W", "2i", 0.2679, 0.5865, 0.6253], ["O", "2i", 0.0925, 0.0095, 0.1836], ["O", "2i", 0.1453, 0.6311, 0.198], ["O", "2i", 0.157, 0.7806, 0.7025], ["O", "2i", 0.1539, 0.7364, 0.9571], ["O", "2i", 0.1612, 0.5031, 0.4474], ["O", "2i", 0.2285, 0.3964, 0.697], ["O", "2i", 0.4657, 0.3471, 0.3334], ["O", "2i", 0.5062, 0.1124, 0.796], ["Br", "2i", 0.2367, 0.9911, 0.4787], ["Br", "2i", 0.3136, 0.2796, 0.0181]], "relaxed_in": "r²SCAN", "starting_structure": "a calculated one from the Materials Project"}, "ground_state": {"method": "r²SCAN", "program": "our DFT code", "energy_above_hull_meV_per_atom": 0, "magnetic_order_without_4f_moments": "none"}, "notes_on_the_results": {"notes": ["The crystal is so anisotropic that its polycrystal's shear modulus, and what follows from that, is only a rough guide."]}, "run_times": {"this_property": ["Our DFT code, r²SCAN relaxation in a fixed cell for the elastic constants, 13 runs (28 atoms, 48 k-points): from 19 s (3 steps) to 61 s (6 steps) on 16 vCPUs (AMD EPYC), summing to 9.7 min."]}}